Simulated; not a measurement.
{"property": "capture of carriers at a defect's level", "host": "wurtzite GaN", "formula": "GaN", "space_group": "P6_3mc", "defect": "a vacancy of Ga next to an interstitial F", "symbol": "v_Ga–F_i", "level": "(0/-1)", "series": ["Capture at the levels of v_Ga–F_i in wurtzite GaN", "Capture at the (0/-1) level of v_Ga in wurtzite GaN, alone and with a neighbouring defect", "Capture at the (0/-1) level of F_i in wurtzite GaN, alone and with a neighbouring defect"], "method": "Every value is calculated by DFT, and not measured, in our plane-wave PAW DFT code. Each is under its method's name: the screened hybrid HSE06; DD-r²SCAN, which is r²SCAN with a share of 1/ε∞ = 0.184 of unscreened exact exchange; the middle-range hybrid HISS; or plain r²SCAN, whose gap is too narrow. The cell has 156 sites, on r²SCAN's lattice, with one mean-value k-point and smooth cutoffs centred on 510 eV (HSE06 and HISS) and 570 eV (DD-r²SCAN and r²SCAN). Each charge's start came from a search of many sites, shapes and spins in r²SCAN and HSE06, on an earlier build. HSE06 relaxed those starts. To find two states that a downhill path joins, one charge's structure is then given the other charge and relaxed. Each method relaxed both states at those spins, and followed each along the line through the minima, with closed shells kept unpolarised. Lower electronic states were searched for at both minima's structures, and not at the other points. The points take a looser SCF tolerance than the default, which moved a test's energy by under 0.2 meV. Where the carrier leaves its orbital on the defect, the difference of the two curves is extended as a straight line. Levels have Kumagai and Oba's correction (Phys. Rev. B 89, 195205), and count from that method's own band edges. The ions beyond the cell are added, as a second vibration that a point charge displaces, to the relaxation energies, Huang–Rhys factors, light, barriers and cross-sections. Cross-sections follow Alkauskas, Yan and Van de Walle (Phys. Rev. B 90, 075202), on each method's anharmonic curves. All take HSE06's electron–phonon coupling with the bands within 26 meV of the edge, uncorrected for the cell's charge, and a point charge's Sommerfeld factor at HSE06's harmonic mean mass. That analysis is by our own code. There is no spin–orbit coupling, dispersion term, vibrational entropy or narrowing of the gap by vibrations.", "lab_check": {"result": "This kind missed most of the marks that were set before it was compared with measurements. Only its levels passed. The figures are HSE06's, mostly for Si, Ge and GaN, and no gate oxide or silicon nitride was checked.", "levels": "Passed in HSE06 and DD-r²SCAN, and missed in the other two. 55 of 57 were found, and missed by 0.13 eV on average (10% of the gap), and by up to 0.67. DD-r²SCAN's missed by 0.13, HISS's by 0.18 and r²SCAN's by 0.28. Differences within a host missed by 0.14 eV, which is 90% of their mean size, though those over 0.2 eV had the right sign in 93% of pairs. The only three in oxides (Ga₂O₃ and ZnO) were all about 0.4 eV too shallow (34 to 71% of their depth). HSE06's gaps of GaN and AlN are 8% too narrow, and the other hybrids' 5 to 16% too wide. Oxides' gaps may be further off.", "relaxation_energies": "Missed. 20 were too large by 0.17 eV on average (53% of the measured mean), as an offset and not a factor, and the other hybrids' were larger still. In GaN about 0.07 eV of that comes from how the measured ones are defined. Changes within a host were good to 28%, and those over 0.1 eV had the right sign in 96% of pairs. Ten phonon energies were 37% too low, largely as they leave out the ions beyond the cell.", "light": "Missed. All 16 energies were too low, by 0.45 eV on average (17%; DD-r²SCAN's missed by 12% and HISS's by 11%) and by up to 1.3 in ZnO, though changes over 0.2 eV within a host all had the right sign. Ten widths in GaN were within 11% on average, but their order was unreliable.", "cross_sections": "Missed badly. 30 of 44 got a value. The 16 that release under three times their relaxation energy were off by a median factor of 10, and by up to 10⁵. The other 14 were off by a median factor of about 6,000, and by up to 10¹⁰ or more, nearly all too low, as were all 7 at attractive centres.", "barriers": "Missed. The cross-sections' own had a value for only 11, which missed by 0.02 eV on average, or as much as their size. Of the 16 classical barriers on the curves, 8 were under 0.1 eV, and the rest were 0.12 to 2.3 eV. So a high barrier or a small cross-section here doesn't show that the real capture is slow."}, "known_error": "A random sample, of 69 levels of 25 defects, was repeated in HSE06 in a cell about twice as large, at one k-point. In gaps over 2 eV the levels moved by 0.3% of the gap on average, the relaxation energies by 1.5% of their mean and the barriers by 5% of theirs. In narrower gaps those were 1.3%, 7% and 27%, the last mostly in a few cases. Cross-sections typically moved under twofold, but at worst by over 10⁵ (in Ge). By the later, fuller set of those repeats, about one in nine distances between the minima, and one in seven Huang–Rhys factors, moved by 10% or more. Searching 26 crossings in all coordinates changed their barriers by about 20% of their mean, and lowered 5 by over 0.1 eV. In a small cell, VASP's HSE06 repeated 172 sums of the two relaxation energies to 0.3% of their mean in the wider gaps, and to 0.5% in the narrower. In one more it ended in another electronic state, and was 55% higher. A barrier that rests on an extended curve is rough. Searching 61 defects again, with three times the random moves, found a lower state at 7 of their 183 stable charges (4%).", "definitions": "Q is the mass-weighted distance along the straight line from the higher charge's minimum (x = 0) to the lower's (x = 1). A charge's relaxation energy is its energy at the other's structure above its own minimum. Its phonon energy is from the cell's curvature along Q about that minimum, and its Huang–Rhys factor counts the phonons in its relaxation. A barrier on the curves is the least classical energy at which the two states meet, with the carrier at its band's edge. Tunnelling or a crossing off the line can make a real activation energy far lower, and a repulsive centre's field adds to it. Marcus's is (released − λ)²/4λ, for the mean relaxation energy λ, where the two are within twofold. A capture is inverted if it releases more than the final charge's relaxation energy. Light's energies are vertical ones, between the level and that band's edge. They're given where they lie in the gap and both charges keep the carrier on the defect, and don't show that it glows. A width is at half height, for a Gaussian. It takes one vibration along the line for all those in the cell, and so is narrower than they would give wherever soft and stiff ones both take part. A cross-section is for direct capture by many phonons alone, into one final structure, and is the coefficient over √(3kT/m), with the density-of-states mass. It leaves out capture through excited or hydrogen-like states, other vibrations, Auger capture and light, so a real one can be far larger. The carrier is taken to be in its band, though many oxides trap holes by themselves. A host's atom between the sites, with an empty site beside it, has sometimes just swung aside by about 1 Å, with its bonds whole. A small v is a vacancy.", "notes_with_values_in_HSE06_unless_they_name_another_method": ["Some of these results are doubtful; see the notes after them."], "band_gap_eV": {"HSE06": 3.21, "DD-r²SCAN": 3.69, "HISS": 4.06, "r²SCAN": 2.36}, "level_above_valence_band_eV": {"HSE06": 1.58, "DD-r²SCAN": 1.88, "HISS": 2.03, "r²SCAN": 1.12}, "distance_between_the_minima_u½Å": {"HSE06": 1.91, "DD-r²SCAN": 1.97, "HISS": 1.96, "r²SCAN": 1.36}, "longest_move_of_an_atom_Å": {"HSE06": 0.2, "DD-r²SCAN": 0.22, "HISS": 0.2, "r²SCAN": 0.14}, "part_of_each_relaxation_energy_from_ions_beyond_the_cell_eV": 0.14, "states": [{"charge": 0, "net_spin_μB": 2, "structure_in_HSE06": "One F lies 0.78 Å from a 4-fold site of Ga, with 1 N at 1.44 Å.", "relaxation_energy_eV": {"HSE06": 0.52, "DD-r²SCAN": 0.6, "HISS": 0.73, "r²SCAN": 0.37}, "phonon_energy_meV": {"HSE06": 32, "DD-r²SCAN": 33, "HISS": 35, "r²SCAN": 30}, "Huang_Rhys_factor": {"HSE06": 13.0, "DD-r²SCAN": 15.0, "HISS": 18.0, "r²SCAN": 9.0}}, {"charge": -1, "net_spin_μB": 1, "structure_in_HSE06": "One F lies 0.82 Å from a 4-fold site of Ga, with 1 N at 1.43 Å.", "relaxation_energy_eV": {"HSE06": 0.59, "DD-r²SCAN": 0.66, "HISS": 0.75, "r²SCAN": 0.37}, "phonon_energy_meV": {"HSE06": 35, "DD-r²SCAN": 35, "HISS": 38, "r²SCAN": 34}, "Huang_Rhys_factor": {"HSE06": 14.0, "DD-r²SCAN": 16.0, "HISS": 18.0, "r²SCAN": 8.1}}], "electron_capture": {"reaction": "v_Ga–F_i(0) + e⁻ → v_Ga–F_i(-1)", "centre": "neutral", "energy_released_eV": {"HSE06": 1.63, "DD-r²SCAN": 1.81, "HISS": 2.03, "r²SCAN": 1.24}, "barrier_rests_on_an_extended_curve_in": "HSE06, DD-r²SCAN, HISS and r²SCAN", "barrier_on_the_curves_eV": {"HSE06": "0.4 to 0.9, by where the extension begins"}, "Marcus's_barrier_eV": {"HSE06": 0.53, "DD-r²SCAN": 0.55, "HISS": 0.56, "r²SCAN": 0.52}, "emitted_light_eV": {"HSE06": 1.05, "DD-r²SCAN": 1.15, "HISS": 1.27, "r²SCAN": 0.88}, "its_width_at_0_K_eV": {"DD-r²SCAN": 0.39, "HISS": 0.44, "r²SCAN": 0.32}, "absorbed_light_that_frees_the_carrier_eV": {"HSE06": 2.16, "DD-r²SCAN": 2.41, "HISS": 2.75, "r²SCAN": 1.61}, "direct_multiphonon_cross_section_at_300_K_cm²": {"DD-r²SCAN": 1.7e-21, "HISS": 1.3e-21, "r²SCAN": 7.9e-21}, "its_range_among_the_hybrids_in_decades": 0.1, "in_HSE06": {"coupling_eV_per_u½Å": 0.0052, "coupling_taken_at": "v_Ga–F_i(-1)", "Sommerfeld_factor_at_300_K": 1.0}}, "hole_capture": {"reaction": "v_Ga–F_i(-1) + h⁺ → v_Ga–F_i(0)", "centre": "attractive", "energy_released_eV": {"HSE06": 1.58, "DD-r²SCAN": 1.88, "HISS": 2.03, "r²SCAN": 1.12}, "barrier_rests_on_an_extended_curve_in": "DD-r²SCAN, HISS and r²SCAN", "barrier_on_the_curves_eV": {"HSE06": "not found, as the level stops moving", "DD-r²SCAN": "0.6 to 1.5, by where the extension begins"}, "Marcus's_barrier_eV": {"HSE06": 0.47, "DD-r²SCAN": 0.62, "HISS": 0.56, "r²SCAN": 0.39}, "emitted_light_eV": {"HSE06": 1.06, "DD-r²SCAN": 1.28, "HISS": 1.3, "r²SCAN": 0.75}, "its_width_at_0_K_eV": {"HSE06": 0.32, "HISS": 0.43, "r²SCAN": 0.33}, "absorbed_light_that_frees_the_carrier_eV": {"HSE06": 2.16, "DD-r²SCAN": 2.54, "HISS": 2.79, "r²SCAN": 1.49}, "doubts_on_the_cross_section": "An attractive centre often captures much faster through its hydrogen-like states.", "direct_multiphonon_cross_section_at_300_K_cm²": {"HISS": 4.6e-20, "r²SCAN": 8.2e-18}, "in_HSE06": {"coupling_eV_per_u½Å": 0.029, "coupling_taken_at": "v_Ga–F_i(-1)", "Sommerfeld_factor_at_300_K": 12.0}}, "agreement_between_methods": {"the_level_lies": {"in the gap's lower half": "HSE06 and r²SCAN", "in the gap's upper half": "DD-r²SCAN and HISS"}, "the_lower_barrier_on_the_curves_is": {"the electron's": "HISS", "the hole's": "r²SCAN"}, "the_electron's_capture_is": {"inverted": "HSE06, DD-r²SCAN, HISS and r²SCAN"}, "the_hole's_capture_is": {"inverted": "HSE06, DD-r²SCAN, HISS and r²SCAN"}, "range_of_λ_among_the_hybrids_as_percent_of_its_mean": 29}, "atoms_in_HSE06": {"orbital_that_takes_the_carrier": "By Löwdin's projections at x = 0.5 and one k-point, which can make like atoms differ, it has 64% on N3 (mostly p) and 9% on N4 (mostly p), and 4% on the half of the atoms that is furthest from the defect.", "bonds_and_near_distances_that_change_most_Å_from_0_to_-1": ["Ga2–N3 1.931 → 1.852", "Ga1–N3 1.919 → 1.842", "Ga3–N3 1.917 → 1.841", "N5–Ga2 1.927 → 1.968", "N6–Ga1 1.935 → 1.971", "N7–Ga3 1.923 → 1.957"], "columns": "atom | place at x = 0, in Å from the defect's middle | move to x = 1, in Å | moments at x = 0 and 1, in μB | Bader charges likewise", "nearest_atoms": ["F1 | 0.00 0.00 0.00 | 0.14 0.11 0.08 | 0.04 0.02 | -0.42 -0.41", "N1 | 1.21 -0.53 -0.57 | 0.04 0.01 0.01 | 0.00 0.00 | -0.83 -0.84", "N2 | -0.57 0.53 2.41 | 0.00 0.00 0.01 | 0.74 0.74 | -1.21 -1.21", "N3 | -2.42 -0.54 -0.61 | 0.07 0.04 0.05 | 0.75 0.02 | -1.21 -1.65", "N4 | -0.58 2.54 -0.55 | 0.01 0.05 -0.02 | 0.07 0.02 | -1.63 -1.65", "Ga1 | -2.15 -2.28 0.14 | -0.02 0.08 -0.03 | 0.03 0.00 | 1.70 1.69", "N5 | -0.56 0.53 -3.10 | -0.01 0.00 0.00 | 0.01 0.00 | -1.67 -1.67", "N6 | -0.55 -3.15 -0.52 | -0.01 0.00 0.00 | 0.00 0.00 | -1.68 -1.69", "Ga2 | -2.15 -0.39 -2.52 | -0.01 0.00 0.11 | 0.03 0.00 | 1.70 1.69", "Ga3 | -3.79 0.58 0.14 | 0.06 -0.06 -0.04 | 0.03 0.00 | 1.70 1.69", "N7 | -3.76 2.38 -0.52 | 0.00 -0.01 0.00 | 0.00 0.00 | -1.69 -1.69"]}, "curves_in_HSE06": {"columns": "x | Q in u½Å | the cell's energy in eV above its own minimum, of v_Ga–F_i(0) | of v_Ga–F_i(-1). Brackets mark a point that the curve leaves out, as one charge's electrons are changing their state there or before it, and a dash one that wasn't obtained.", "points": ["-2.38 | -4.54 | 2.589 | –", "-1.74 | -3.31 | 1.395 | –", "-1.13 | -2.16 | 0.599 | –", "-0.56 | -1.06 | 0.145 | (0.673)", "0.00 | 0.00 | 0.000 | (0.442)", "0.25 | 0.48 | 0.028 | 0.272", "0.50 | 0.95 | 0.111 | 0.125", "0.75 | 1.43 | 0.237 | 0.032", "1.00 | 1.91 | 0.379 | 0.000", "1.53 | 2.91 | 0.681 | 0.148", "2.05 | 3.91 | (1.200) | 0.609", "2.58 | 4.92 | – | 1.408", "3.13 | 5.96 | – | 2.608"]}, "host_crystal": {"primitive_cell_Å": ["3.1839 0.0000 0.0000", "-1.5920 2.7574 0.0000", "0.0000 0.0000 5.1846"], "supercell_matrix": [[3, -1, 1], [-2, -3, 2], [1, -2, -2]], "nearest_image_Å": 12.6, "means_over_directions_in_r²SCAN": {"optical_permittivity": 5.43, "static_permittivity": 9.95, "mean_longitudinal_optical_phonon_meV": 91}, "masses_of_one_band_and_valley_in_HSE06": {"electron": {"density_of_states": 0.2, "harmonic_mean": 0.2}, "hole": {"density_of_states": 1.4, "harmonic_mean": 0.51}}}, "notes_on_the_results": {"notes_with_values_in_HSE06_unless_they_name_another_method": ["The search for starts, in HSE06 or r²SCAN, met a state well under its own lowest v_Ga–F_i(0), at this charge or another, in which the host had rearranged further or another defect had formed. That state wasn't taken as a start.", "In the search for starts v_Ga–F_i(0) had another spin within 0.1 eV, so its spin is undecided.", "In r²SCAN the search's lowest v_Ga–F_i(-1) had a net spin of 3 μB, but that method's values here are at HSE06's spin.", "In HSE06 the level stops moving along the line before it reaches the valence band. An excited state, which an extended curve may follow, or other motions could still take it there, so this doesn't show that holes are captured slowly.", "In HSE06 the range of the electron's barrier includes an extension from a point at which two orbitals seem to mix, which tends to be too high.", "In HSE06 the carrier moves to other atoms on the way to the valence band, and the curves follow it. Its first orbital might still reach the band.", "In HSE06 and DD-r²SCAN the carrier changes its orbital on the defect between the minima. The curves keep to one orbital, so barriers beyond that change are less sure.", "In DD-r²SCAN the range of the hole's barrier includes an extension from a point at which two orbitals seem to mix, which tends to be too high."]}, "run_times": ["HSE06 relaxation and search for lower electronic states in our DFT code, 3 runs (156 atoms): 22 to 36 s each on one H100.", "HSE06 in our DFT code: both charges' relaxations, the points of both curves, and the searches for lower electronic states (156 atoms): 205 s on one H100.", "HSE06 relaxation of the perfect supercell, and band edges in the primitive cell, in our DFT code (156 atoms): 16 s on one H200.", "HSE06 electron–phonon couplings with the band edges in our DFT code (156 atoms): 163 s on one H100.", "DD-r²SCAN in our DFT code: both charges' relaxations, the points of both curves, and the searches for lower electronic states (156 atoms): 300 s on one H100.", "DD-r²SCAN relaxation of the perfect supercell, and band edges in the primitive cell, in our DFT code (156 atoms): 23 s on one H200.", "HISS in our DFT code: both charges' relaxations, the points of both curves, and the searches for lower electronic states (156 atoms): 289 s on one H100.", "HISS relaxation of the perfect supercell, and band edges in the primitive cell, in our DFT code (156 atoms): 27 s on one H200.", "r²SCAN in our DFT code: both charges' relaxations, the points of both curves, and the searches for lower electronic states (156 atoms): 1,215 s on 32 vCPUs (AMD EPYC 9755).", "r²SCAN relaxation of the perfect supercell, and band edges in the primitive cell, in our DFT code (156 atoms): 24 s on 32 vCPUs (AMD EPYC)."]}